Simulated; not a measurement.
{"formula": "CsInSnBr4", "space_group": "I4mm", "property": "orbital make-up of the electronic states", "method": {"name": "r²SCAN+rVV10, with Löwdin's projections of the states", "program": "our DFT code", "known_error": "In our tests on 61 crystals, our DFT code and VASP agreed within 0.05 eV on a centre and 1 point on a share nine times in ten, but another choice of orbitals often changes a share by 10 to 60% of itself, and typically moves a centre by 0.1 eV, or by 0.3 for an early metal's d and 0.7 for a metal's p."}, "notes": ["Our DFT code projects the states on free atoms' orbitals, made orthogonal by Löwdin's method, and our own script averages over energy, so counts and shares are approximate.", "A shell's centre is the mean energy of the middle 80% of its filled states, over all its element's atoms, and its marks are the means around their 10% and 90% points. Its count includes its share of the bonds, so a formally empty shell has one too.", "Energies are from the valence-band top, and states are counted down to −17 eV. A shell may have gaps between its marks, so its centre is a mean and needn't be a level. Weight in a distant band can pull a mark far out, and the centre too.", "The shares of the highest filled and the lowest empty state are means over any states that are degenerate with them. Those within 0.3 eV can differ, since a flatter band nearby can outweigh that state.", "The rest of the states lies in shells that aren't named, such as most elements' outer s, or in no orbital, as between the atoms. Most metals' empty p shells aren't projected on, so their neighbours' counts and shares take in part of that weight.", "The empty d shell of Cs isn't projected on, so the other atoms' shares take in part of that weight.", "These states are calculated without spin–orbit coupling, which would split Br 4p, Cs 5p, In 5p and Sn 5p.", "The remaining notes are on the crystal's structure and ground state.", "The gap of a halide in r²SCAN+rVV10 is typically 25 to 35% too narrow, by our tests.", "With spin–orbit coupling a gap in r²SCAN+rVV10 is usually too narrow, so it needn't be nearer the real one than the gap without."], "structure": {"cell": {"a": 5.73, "c": 17.138}, "sites": [["Cs", "2a", 0, 0, 0], ["In", "2a", 0, 0, 0.2802], ["Sn", "2a", 0, 0, 0.6387], ["Br", "2a", 0, 0, 0.4484], ["Br", "2a", 0, 0, 0.7987], ["Br", "4b", 0, 0.5, 0.1392]], "relaxed_in": "r²SCAN+rVV10", "starting_structure": "a calculated one from the Alexandria database"}, "values": {"filled_shells": {"Cs 5p": {"electrons_per_atom": 6.0, "centre_eV": -8.86, "lower_mark_eV": -8.9, "upper_mark_eV": -8.8}, "In 5s": {"electrons_per_atom": 2.0, "centre_eV": -3.84, "lower_mark_eV": -5.2, "upper_mark_eV": -1.7}, "In 5p": {"electrons_per_atom": 0.7, "centre_eV": null, "lower_mark_eV": null, "upper_mark_eV": -2.0}, "Sn 5s": {"electrons_per_atom": 1.9, "centre_eV": -5.95, "lower_mark_eV": -9.5, "upper_mark_eV": -1.1}, "Sn 5p": {"electrons_per_atom": 1.6, "centre_eV": null, "lower_mark_eV": null, "upper_mark_eV": -2.2}, "Br 4p": {"electrons_per_atom": 5.5, "centre_eV": -3.27, "lower_mark_eV": -5.1, "upper_mark_eV": -2.3}}, "shares_within_0.3_eV_of_the_valence_band_top_percent": {"Br 4p": 50, "Sn 5s": 35, "Sn 5p": 8, "In 5p": 2, "In 5s": 1, "the rest": 3}, "shares_within_0.3_eV_of_the_conduction_band_bottom_percent": {"Sn 5p": 80, "Br 4p": 5, "In 5p": 1, "the rest": 14}, "shares_of_the_highest_filled_state_percent": {"Br 4p": 53, "Sn 5s": 38, "Sn 5p": 4, "In 5p": 2, "In 5s": 1, "the rest": 2}, "shares_of_the_lowest_empty_state_percent": {"Sn 5p": 83, "Br 4p": 2, "the rest": 14}}, "ground_state": {"method": "r²SCAN+rVV10", "program": "our DFT code", "energy_above_hull_meV_per_atom": 113, "magnetic_order": "none"}, "notes_on_the_results": {"notes": ["Part of In 5p lies far down, among the s bands, which pull its lower mark down to −15.4 eV, and can pull its centre too, which comes out at −4.77 eV, so neither is given as a value.", "Part of Sn 5p lies far down, among the s bands, which pull its lower mark down to −15.7 eV, and can pull its centre too, which comes out at −5.75 eV, so neither is given as a value.", "The highest energy at which Cs 5p holds most of the states is −8.80 eV, and the next band begins 0.25 eV above that."]}, "run_times": {"this_property": ["Our DFT code, r²SCAN+rVV10 single point with density of states (7 atoms, 5×5×5 k-mesh, 10×10×10 k-mesh for the density of states): 27 s on 16 vCPUs (Intel Xeon)."]}}